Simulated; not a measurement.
{"formula": "Ca2LaInTe4", "space_group": "P2/m", "property": "relaxed structure and formation energy", "method": {"name": "r²SCAN+rVV10", "program": "dft", "known_error": "On compounds with a large volume per atom in our tests, it missed measured formation enthalpies by 0.06 eV per atom and volumes by 1.7% on average. Its competing phases and elements may have used one too. Put on one zero, their energies agreed within 0.13 meV per atom in nine of ten, but about one magnetic run in fifty ended in another state."}, "notes": ["A learned potential took the relaxation's first steps, and DFT finished it. No distortion of lower symmetry was looked for, except any that an order of spins or orbitals brings, so the crystal may be unstable against one.", "The values with spin–orbit coupling rest on a further run, with no atom moved. All the others leave it out.", "The hull is built from a list of measured and predicted phases of these elements, in the same method. Most of those were relaxed by a learned potential and then loosely by DFT, which in a few left the potential's cell as it was.", "A label such as Ca1 counts that element's sites, in the structure's order.", "Through its 6 Te, Ca1 shares edges with 6 Ca, 4 La and 2 In, and corners with 6 In. Through its 6 Te, Ca2 shares edges with 6 Ca, 2 La and 4 In, and corners with 6 La. Through its 6 Te, La shares edges with 6 Ca, 2 La and 4 In, and corners with 6 Ca. Through its 6 Te, In shares edges with 6 Ca, 4 La and 2 In, and corners with 6 Ca.", "Our list of phases has no other structure of this formula, so none was compared."], "caution": "Some of these results are doubtful; see the notes after them.", "values": {"formation_energy_eV_per_atom": -1.528, "energy_above_hull_meV_per_atom": 100, "cohesive_energy_eV_per_atom": 4.19, "band_gap_eV": 0.0, "states_at_fermi_level_per_eV_per_atom": 0.04, "unenhanced_sommerfeld_coefficient_mJ_per_K2_per_mol_of_atoms": 0.08, "density_g_per_cm3": 5.17, "volume_Å3_per_atom": 33.93, "magnetic_order": "none", "formation_energy_with_spin_orbit_eV_per_atom": -1.52, "band_gap_with_spin_orbit_eV": 0.0, "states_at_fermi_level_with_spin_orbit_per_eV_per_atom": 0.04, "dimensions_of_bonding": 3, "is_polar": false, "nearest_neighbours_Å": {"Ca–Te": 3.17, "La–Te": 3.21, "In–Te": 3.27}, "neighbours": {"Ca1": "6 Te at 3.17 Å [CaTe₆ octahedron]", "Ca2": "6 Te at 3.24 Å [CaTe₆ octahedron, angles 87 to 93°]", "La": "6 Te (2 at 3.21 and 4 at 3.26 Å) [LaTe₆ octahedron]", "In": "6 Te (2 at 3.27 and 4 at 3.32 Å) [InTe₆ octahedron, angles 87 to 93°]", "Te1": "3 Ca (1 at 3.17 and 2 at 3.24 Å), 2 La at 3.26 Å and 1 In at 3.27 Å", "Te2": "3 Ca (2 at 3.17 and 1 at 3.24 Å), 1 La at 3.21 Å and 2 In at 3.32 Å"}, "lowest_mixture_of_other_formulas": [{"formula": "CaTe", "space_group": "Fm-3m", "share_of_atoms": 0.5, "formation_energy_eV_per_atom": -1.927, "structure_is_from": "the Materials Project"}, {"formula": "LaInTe2", "space_group": "Amm2", "share_of_atoms": 0.5, "formation_energy_eV_per_atom": -1.328, "structure_is_from": "Alexandria"}], "energy_above_that_mixture_meV_per_atom": 100}, "structure": {"cell": {"a": 7.801, "b": 4.573, "c": 8.038, "beta": 108.82}, "sites": [["Ca", "1a", 0, 0, 0], ["Ca", "1f", 0, 0.5, 0.5], ["La", "1e", 0.5, 0.5, 0], ["In", "1g", 0.5, 0, 0.5], ["Te", "2m", 0.2448, 0, 0.7522], ["Te", "2n", 0.2397, 0.5, 0.2377]], "relaxed_in": "r²SCAN+rVV10", "before_relaxation": {"source": "a calculated one from the Alexandria database", "space_group": "P2/m", "cell": {"a": 7.85, "b": 4.609, "c": 8.11, "beta": 108.79}, "sites": [["Ca", "1a", 0, 0, 0], ["Ca", "1f", 0, 0.5, 0.5], ["La", "1e", 0.5, 0.5, 0], ["In", "1g", 0.5, 0, 0.5], ["Te", "2m", 0.2455, 0, 0.754], ["Te", "2n", 0.2395, 0.5, 0.2357]]}}, "notes_on_the_results": {"notes": ["The states at the Fermi level are averaged over about 0.1 eV. Its bands overlap so little that this average may be what gives it most of them, so they and the Sommerfeld coefficient are only rough.", "The formation energy is relative to fcc Ca, double hcp La, fcc In and trigonal Te.", "No lower state came from starting with parallel spins.", "Any gap is under 0.05 eV, as the valence and conduction bands touch or nearly do. They are at most 0.01 eV apart.", "With spin–orbit coupling it has no gap, as the valence and conduction bands touch.", "Its bands, in r²SCAN+rVV10, touch or overlap only slightly, and that functional can close a real gap."]}, "run_times": {"relaxation_and_ground_state": ["The learned potential PET-MAD, first guess at the structure, which DFT may not use (8 atoms): 10 s on 4 vCPUs (AMD EPYC).", "r²SCAN+rVV10 single point, 2 runs (8 atoms): 14 s (120 k-points, light settings) and 17 s (32 k-points, spin-polarised) on 4 vCPUs (AMD EPYC).", "r²SCAN+rVV10 single point, 2 runs (8 atoms, 120 k-points, spin-polarised, light settings): 8 to 9 s each on 16 vCPUs (AMD EPYC).", "r²SCAN+rVV10 relaxation, 3 runs (8 atoms): from 12 s (80 k-points, 5 steps) to 20 s (336 k-points, 3 steps) on 16 vCPUs (AMD EPYC), summing to 48 s.", "r²SCAN+rVV10 single point with band energies, 2 runs (8 atoms, 168 k-points): 11 s (bands at 40 k-points) and 15 s (bands at 253 k-points) on 16 vCPUs (AMD EPYC).", "r²SCAN+rVV10 single point with density of states (8 atoms, 80 k-points, 640-point k-mesh for the density of states): 26 s on 16 vCPUs (AMD EPYC).", "r²SCAN+rVV10+SOC single point with density of states (8 atoms, 80 k-points, 640-point k-mesh for the density of states): 44 s on 16 vCPUs (AMD EPYC).", "r²SCAN+rVV10+SOC single point with band energies (8 atoms, 80 k-points, bands at 12 k-points): 19 s on 16 vCPUs (AMD EPYC).", "Together these used 51 vCPU-minutes."]}}